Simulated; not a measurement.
{"formula": "Ta2Sn", "space_group": "I4/mmm", "property": "orbital make-up of the electronic states", "method": {"name": "r²SCAN, with Löwdin's projections of the states", "program": "our DFT code", "known_error": "In our tests on 61 crystals, our DFT code and VASP agreed within 0.05 eV on a centre and 1 point on a share nine times in ten, but another choice of orbitals often changes a share by 10 to 60% of itself, and typically moves a centre by 0.1 eV, or by 0.3 for an early metal's d and 0.7 for a metal's p."}, "notes": ["Our DFT code projects the states on free atoms' orbitals, made orthogonal by Löwdin's method, and our own script averages over energy, so counts and shares are approximate.", "A shell's centre is the mean energy of the middle 80% of its filled states, over all its element's atoms, and its marks are the means around their 10% and 90% points. Its count includes its share of the bonds, so a formally empty shell has one too.", "Energies are from the Fermi level, and states are counted down to −17 eV. A shell may have gaps between its marks, so its centre is a mean and needn't be a level. Weight in a distant band can pull a mark far out, and the centre too.", "Densities of states are of both spins, and are converged to about 5%, except beside narrow peaks and in dips. Those at the Fermi level are averaged over about 0.1 eV, so beside a steep edge they take in its tail.", "The rest of the states lies in shells that aren't named, such as most elements' outer s, or in no orbital, as between the atoms. Most metals' empty p shells aren't projected on, so their neighbours' counts and shares take in part of that weight.", "These states are calculated without spin–orbit coupling, which would split Sn 5p and Ta 5d.", "The remaining notes are on the crystal's structure and ground state.", "r²SCAN puts grey tin, the reference for Sn, about 0.1 eV per atom too far below white tin, the metal (against the real difference in Mehl et al., arXiv:2010.07168). So a metal's formation energy can be about 0.1 eV too high for each Sn atom, as our fit to measured intermetallics also finds, with a wide scatter. That changes its energy above the hull only where elemental Sn is a competing phase."], "structure": {"cell": {"a": 3.544, "c": 9.063}, "sites": [["Ta", "4e", 0, 0, 0.3267], ["Sn", "2a", 0, 0, 0]], "relaxed_in": "r²SCAN", "starting_structure": "a calculated one from the Alexandria database"}, "values": {"filled_shells": {"Ta 5d": {"electrons_per_atom": 4.1, "centre_eV": -2.25, "lower_mark_eV": -5.3, "upper_mark_eV": -0.6}, "Sn 5s": {"electrons_per_atom": 1.3, "centre_eV": -8.65, "lower_mark_eV": -10.3, "upper_mark_eV": -4.5}, "Sn 5p": {"electrons_per_atom": 2.8, "centre_eV": -3.85, "lower_mark_eV": -6.7, "upper_mark_eV": -1.5}}, "states_at_the_fermi_level_per_eV_per_atom": 0.37, "mean_states_per_eV_per_atom_in_ranges_from_the_fermi_level": {"−1.5 to 0 eV": 0.68, "−0.3 to 0 eV": 0.42, "0 to 0.3 eV": 0.37, "0 to 1.5 eV": 0.62}, "shares_at_the_fermi_level_percent": {"Ta 5d": 88, "Sn 5p": 6, "Sn 5s": 1, "the rest": 5}, "states_at_the_fermi_level_per_eV_per_atom_of_its_element": {"Ta 5d": 0.49, "Sn 5s": 0.016, "Sn 5p": 0.062}}, "ground_state": {"method": "r²SCAN", "program": "our DFT code", "energy_above_hull_meV_per_atom": 41, "magnetic_order": "none"}, "notes_on_the_results": {"notes": ["Within 1.5 eV of the Fermi level the density of states, per eV and atom and averaged over about 0.1 eV, is highest (1.13) at the lower end of that range. Within 1.5 eV of the Fermi level it is lowest (0.37) at +0.15 eV."]}, "run_times": {"this_property": ["Our DFT code, r²SCAN single point with density of states (3 atoms, 11×11×11 k-mesh, 20×20×20 k-mesh for the density of states): 20 s on 4 vCPUs (AMD EPYC)."]}}